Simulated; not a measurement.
{"formula": "Ag2CuAsO4", "space_group": "P1", "property": "point defect", "of": {"defect": "As on Cu's site"}, "method": {"name": "DD-RSH-CAM supercell at one k-point, with the atoms held where r²SCAN left them after a search in PBEsol, and corrected for its size", "program": "VASP 6.6.1, with our DFT code for the band gap and the permittivities, and pydefect 0.10.1 for the correction"}, "notes": ["Charges from +4 to +2 were calculated, in a supercell of 64 atoms whose images lie 10.1 Å apart. There, at one mean-value k-point, away from Γ, VASP relaxed ten defect structures with PBEsol, and then, with r²SCAN, the best at each charge that the defect held. A relaxation stops, often at its first step in the second functional, once it is predicted to gain under 4 meV more in the first or 8 meV in the second, and that gain is counted. One that runs out of steps may have up to 50 meV left. The size correction (after Kumagai and Oba) uses a static permittivity of 10.7 to 12.7 by axis.", "Only the nearest neighbours are listed, so longer bonds may be left out.", "The remaining notes are on the crystal's structure and ground state.", "r²SCAN binds monovalent Cu in oxides too weakly against divalent Cu and the metal, by about 0.1 eV for each Cu atom in our test against measurement. So it makes Cu₂O unstable against CuO and Cu, though the real one is stable.", "r²SCAN puts Cu's and Ag's filled d levels too high, so such a compound's gap is typically 0.8 to 1.5 eV too narrow, and can close."], "caution": "Some of these results are doubtful; see the notes after them.", "values": {"host_band_gap_eV": 1.64, "stable_charges": null, "transition_levels": [{"charges": "+2/+1", "above_valence_band_eV": null, "below_conduction_band_eV": null}, {"charges": "+1/0", "above_valence_band_eV": null, "below_conduction_band_eV": null}]}, "structure": {"cell": {"a": 4.998, "b": 5.058, "c": 5.294, "alpha": 63.7, "beta": 64.95, "gamma": 85.22}, "sites": [["Ag", "1a", 0, 0, 0], ["Ag", "1a", 0.1661, 0.7502, 0.5344], ["Cu", "1a", 0.3814, 0.6061, 0.9755], ["As", "1a", 0.7407, 0.3126, 0.4837], ["O", "1a", 0.0924, 0.2628, 0.2618], ["O", "1a", 0.5272, 0.9908, 0.6308], ["O", "1a", 0.6147, 0.5976, 0.2576], ["O", "1a", 0.753, 0.3794, 0.7667]], "relaxed_in": "r²SCAN", "starting_structure": "a calculated one from the Alexandria database"}, "ground_state": {"method": "r²SCAN", "program": "our DFT code", "energy_above_hull_meV_per_atom": 71, "magnetic_order": "none"}, "notes_on_the_results": {"notes": ["VASP then ran DD-RSH-CAM on one of the defect's structures and on the perfect cell, with the atoms held. Those are the states that were stable in r²SCAN or might become so, and the hybrid hasn't tested any other charge. The valence-band top is the perfect cell's highest level, moved by r²SCAN's step from its k-point to the true top, and the gap of 1.6 eV is DD-RSH-CAM's by our DFT code. DD-RSH-CAM's share of exact exchange falls from 100% at short range to 16% at long range, which is the inverse of the crystal's electronic permittivity, and is half way between at 0.4 Å. In our tests DD-RSH-CAM gives Cu₂O its measured gap, but makes those of CuCl, CuBr and CuI 0.5 to 0.8 eV too wide.", "As the Fermi level rises through the gap, the defect's charge seems to go from +2 to +1, then 0. (+2/+1) isn't settled: at a charge of +1, no state was found that holds its electron, but with a calculated band mass of 1.1 free-electron masses that would be bound too tightly for a hydrogen-like model. (+1/0) isn't settled: at a charge of +1, no state was found that holds its electron, but with a calculated band mass of 1.1 free-electron masses that would be bound too tightly for a hydrogen-like model. It isn't known whether the defect can turn negative.", "Counting from the valence-band top, the study from r²SCAN's energies, in HSE06's gap of 1.1 eV, has (+2/+1) not settled; (+1/0) not settled. Not all of that study's levels are settled.", "At a charge of +2, it has 4 O at 1.84 to 2.14 Å, where Cu had 4 O at 1.90 to 2.24 Å.", "At a charge of +2, DD-RSH-CAM leaves a force of 1.3 eV/Å, net of any in the perfect cell, on an atom, so that state might gain up to some tenths of an eV by relaxing."], "on_the_method": {"known_error": "This sort of defect wasn't checked systematically, but donors' levels deeper than 0.1 eV were 0.4 eV from measured ones on average, and anion vacancies' 0.2 eV."}}, "run_times": {"this_property": ["Our DFT code, r²SCAN DFPT permittivity and Born charges with their ground state (8 atoms, 216 k-points, further k-points of its own for the field's response): 5.1 min on 4 vCPUs (Intel Xeon 6975P-C).", "Our DFT code, RPA@r²SCAN dielectric matrix at one q-point with its ground state (8 atoms, 8 k-points, 968 empty bands, 150 eV screening cutoff): 22 s on 16 vCPUs (AMD EPYC).", "Our DFT code, DD-RSH-CAM single point (8 atoms, 150 k-points): 1.9 min on 16 vCPUs (AMD EPYC).", "Our DFT code, DD-RSH-CAM's screened stand-in single point with band energies (8 atoms, 150 k-points, bands at 2 k-points): 3.5 min on 16 vCPUs (AMD EPYC).", "Our DFT code, r²SCAN single point (8 atoms, 100 k-points): 7 s on 4 vCPUs (Intel Xeon 6975P-C).", "Our DFT code, HSE06 single point with band energies (8 atoms, 150 k-points, bands at 2 k-points): 2.1 min on 16 vCPUs (AMD EPYC).", "Our DFT code, r²SCAN single point with band energies (8 atoms, 180 k-points, bands at 4 k-points): 24 s on 4 vCPUs (Intel Xeon 6975P-C).", "Our DFT code, r²SCAN DFPT Γ-point phonons, permittivity and Born charges with their ground state (8 atoms, 216 k-points, further k-points of its own for the field's response): 1.9 min on 16 vCPUs (AMD EPYC).", "pydefect, finite-size charge corrections, 12 runs: 2 to 3 s each on 4 vCPUs, summing to 25 s.", "Its runs, timed or not, include those on the perfect crystal, and the semilocal search for the defect's structures."]}}